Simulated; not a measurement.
{"formula": "C7H6CuIN4", "space_group": "C2", "property": "band gap", "method": {"name": "HSE06, without phonons or spin–orbit coupling, but for the values that name the coupling", "program": "dft", "known_error": "In our tests on 80 compounds of Cu or Ag, HSE06 missed the measured gap by 0.35 eV on average, and was usually too narrow."}, "notes": ["The change that spin–orbit coupling makes to the gap is from HSE06 made self-consistent with it.", "Coordinates of k are in the reciprocal axes of the conventional cell.", "The remaining notes are on the crystal's structure and ground state.", "r²SCAN binds monovalent Cu in halides too weakly against divalent Cu and the metal, by 0.3 to 0.5 eV for each Cu atom in our tests against measurement. So it makes the real CuCl, CuBr and CuI unstable, and halides with less Cu too stable."], "values": {"band_gap_eV": 2.87, "gap_type": "indirect", "valence_top_at": "Γ", "conduction_bottom_at": "zone-boundary point k = (0.5, 0.5, −0.5)", "least_direct_gap_eV": 2.97, "least_direct_gap_at": "Γ", "band_gap_with_spin_orbit_eV": 2.8, "least_direct_gap_with_spin_orbit_eV": 2.9}, "structure": {"cell": {"a": 20.887, "b": 6.067, "c": 7.303, "beta": 102.88}, "sites": [["Cu", "2a", 0, 0.003, 0], ["Cu", "2b", 0, 0.0844, 0.5], ["C", "4c", 0.0914, 0.4257, 0.4123], ["C", "4c", 0.0981, 0.3479, 0.1276], ["C", "4c", 0.1641, 0.8518, 0.3756], ["C", "4c", 0.1664, 0.6623, 0.2712], ["C", "4c", 0.2105, 0.013, 0.3671], ["C", "4c", 0.2446, 0.4789, 0.7446], ["C", "4c", 0.2472, 0.2813, 0.8425], ["N", "4c", 0.0542, 0.253, 0.3587], ["N", "4c", 0.0581, 0.2051, 0.1765], ["N", "4c", 0.1203, 0.4902, 0.2714], ["N", "4c", 0.2092, 0.623, 0.1657], ["H", "4c", 0.0978, 0.5074, 0.5465], ["H", "4c", 0.1109, 0.3575, -0.007], ["H", "4c", 0.1268, 0.8747, 0.4561], ["H", "4c", 0.2107, 0.1649, 0.4454], ["H", "4c", 0.2086, 0.6034, 0.7584], ["H", "4c", 0.2133, 0.2481, 0.932], ["I", "4c", 0.0655, 0.8283, 0.7791]], "relaxed_in": "r²SCAN+rVV10", "starting_structure": "a measured one from the Crystallography Open Database"}, "ground_state": {"method": "r²SCAN+rVV10", "program": "dft", "energy_above_hull_meV_per_atom": 243, "band_gap_eV": 1.67, "band_gap_with_spin_orbit_eV": 1.64, "magnetic_order": "none"}, "run_times": {"this_property": ["HSE06 single point with band energies, 2 runs (38 atoms): 32 s (9 k-points, bands at 1 k-point) and 70 s (30 k-points, bands at 4 k-points) on 16 vCPUs (AMD EPYC).", "HSE06+SOC single point with band energies (38 atoms, 9 k-points, bands at 1 k-point): 2.6 min on 32 vCPUs (AMD EPYC).", "Together these used 1.8 vCPU-hours."]}}